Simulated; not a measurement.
{"series": "Knocking Cl, kicked with any ligands of its own, off Si(100)-(2×1), with one H on each dimer atom, along the normal, after a modification (1 in the cell, or 0.8 per nm²)", "what_changes": "the modifier, and with it the site", "about": "These values are gathered from the members' own records, and the series may have further members that aren't given here. A pair of members is compared in the methods that have both. The methods disagree on it if two put it in opposite orders, each by more than any stated margin, and it's otherwise too close to tell if one is within that margin. Signs are counted likewise. A percentage is null where the mean size is within the margin. Agreement between methods doesn't show that they're right.", "quantities": [{"quantity": "the least kick that takes it off, in eV", "methods_and_checks": ["Molecular dynamics in r²SCAN in VASP, on few k-points, with each threshold found to within 3%. Where surfaces are compared, each has one site, chosen for its few bonds to the host, and beside a foreign atom if any is. It needn't be the easiest site. A group's atoms all get the same velocity, and the threshold for a recoil of just one of them could be quite different. A sample was searched again in other functionals. Three thresholds in r²SCAN were checked against electron-beam damage. A threshold's largest part is the energy to free an atom, which was checked by 24 elements' cohesive energies, without zero-point or spin–orbit terms. In r²SCAN those are a mean of 0.36 eV (6%) off, and the differences between elements 0.51 eV (25%), of which 94% have the right sign. The three thresholds meet the marks that were set beforehand, but those differences miss theirs, of 20%, so a comparison between elemental solids is rough."], "members": [{"member": "H replaced by Cl: Cl from atom 78, with 1 bond to Si", "r²SCAN": 4.93}, {"member": "added HCl: Cl from atom 81, with 1 bond to Si", "r²SCAN": 4.93}]}, {"quantity": "the frozen removal energy, in eV", "methods_and_checks": ["In VASP, on few k-points. The energy to take the kicked atoms far away with every atom frozen, theirs and the slab's, as single points on the r²SCAN structure. The slab and the free atoms are each neutral, and each the lowest that a few starting spins led to. The other methods start from r²SCAN's electronic states, and only rVV10 has long-range dispersion. Nothing relaxes, so it's more than a desorption energy. It can't be measured."], "members": [{"member": "H replaced by Cl: Cl from atom 78, with 1 bond to Si", "r²SCAN": 4.14, "r²SCAN+rVV10": 4.23, "PBEsol": 4.41, "RPBE": 3.92, "HSE06": 4.16}, {"member": "added HCl: Cl from atom 81, with 1 bond to Si", "r²SCAN": 4.14, "r²SCAN+rVV10": 4.23, "PBEsol": 4.41, "RPBE": 3.91, "HSE06": 4.16}], "agreement": {"margin": 0.1, "all methods": {"on_each_member's_sign": {"agree": 2, "disagree": 0}, "on_each_pair's_order": {"agree": 0, "disagree": 0, "too_close_to_tell": 1}}, "r²SCAN+rVV10 against r²SCAN": {"on_each_member's_sign": {"agree": 2, "disagree": 0}, "on_each_pair's_order": {"agree": 0, "disagree": 0, "too_close_to_tell": 1}, "mean_difference": 0.09, "mean_absolute_difference_as_percent_of_the_mean_size": 2.2, "mean_absolute_difference_in_changes_between_members_as_percent_of_their_mean_size": null}, "PBEsol against r²SCAN": {"on_each_member's_sign": {"agree": 2, "disagree": 0}, "on_each_pair's_order": {"agree": 0, "disagree": 0, "too_close_to_tell": 1}, "mean_difference": 0.27, "mean_absolute_difference_as_percent_of_the_mean_size": 6.5, "mean_absolute_difference_in_changes_between_members_as_percent_of_their_mean_size": null}, "RPBE against r²SCAN": {"on_each_member's_sign": {"agree": 2, "disagree": 0}, "on_each_pair's_order": {"agree": 0, "disagree": 0, "too_close_to_tell": 1}, "mean_difference": -0.225, "mean_absolute_difference_as_percent_of_the_mean_size": 5.4, "mean_absolute_difference_in_changes_between_members_as_percent_of_their_mean_size": null}, "HSE06 against r²SCAN": {"on_each_member's_sign": {"agree": 2, "disagree": 0}, "on_each_pair's_order": {"agree": 0, "disagree": 0, "too_close_to_tell": 1}, "mean_difference": 0.02, "mean_absolute_difference_as_percent_of_the_mean_size": 0.5, "mean_absolute_difference_in_changes_between_members_as_percent_of_their_mean_size": null}}}]}